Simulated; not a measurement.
{"formula": "Hf2TaC3", "space_group": "Pnma", "property": "orbital make-up of the electronic states", "method": {"name": "r²SCAN, with Löwdin's projections of the states", "program": "our DFT code", "known_error": "In our tests on 61 crystals, our DFT code and VASP agreed within 0.05 eV on a centre and 1 point on a share nine times in ten, but another choice of orbitals often changes a share by 10 to 60% of itself, and typically moves a centre by 0.1 eV, or by 0.3 for an early metal's d and 0.7 for a metal's p."}, "notes": ["Our DFT code projects the states on free atoms' orbitals, made orthogonal by Löwdin's method, and our own script averages over energy, so counts and shares are approximate.", "A shell's centre is the mean energy of the middle 80% of its filled states, over all its element's atoms, and its marks are the means around their 10% and 90% points. Its count includes its share of the bonds, so a formally empty shell has one too.", "Energies are from the Fermi level, and states are counted down to −17 eV. A shell may have gaps between its marks, so its centre is a mean and needn't be a level. Weight in a distant band can pull a mark far out, and the centre too.", "Densities of states are of both spins, and are converged to about 5%, except beside narrow peaks and in dips. Those at the Fermi level are averaged over about 0.1 eV, so beside a steep edge they take in its tail.", "The rest of the states lies in shells that aren't named, such as most elements' outer s, or in no orbital, as between the atoms. Most metals' empty p shells aren't projected on, so their neighbours' counts and shares take in part of that weight.", "These states are calculated without spin–orbit coupling, which would split Hf 5d and Ta 5d."], "values": {"filled_shells": {"Hf 5d": {"electrons_per_atom": 2.8, "centre_eV": null, "lower_mark_eV": null, "upper_mark_eV": -2.0}, "Ta 5d": {"electrons_per_atom": 3.6, "centre_eV": null, "lower_mark_eV": null, "upper_mark_eV": -1.8}, "C 2p": {"electrons_per_atom": 3.4, "centre_eV": -3.86, "lower_mark_eV": -6.0, "upper_mark_eV": -1.8}}, "states_at_the_fermi_level_per_eV_per_atom": 0.22, "mean_states_per_eV_per_atom_in_ranges_from_the_fermi_level": {"−1.5 to 0 eV": 0.15, "−0.3 to 0 eV": 0.19, "0 to 0.3 eV": 0.22, "0 to 1.5 eV": 0.27}, "shares_at_the_fermi_level_percent": {"C 2p": 36, "Ta 5d": 30, "Hf 5d": 30, "the rest": 5}, "states_at_the_fermi_level_per_eV_per_atom_of_its_element": {"Hf 5d": 0.19, "Ta 5d": 0.39, "C 2p": 0.15}}, "structure": {"cell": {"a": 6.466, "b": 4.574, "c": 9.7}, "sites": [["Hf", "4c", 0.124, 0.25, 0.249], ["Hf", "4c", 0.1264, 0.25, 0.9169], ["Ta", "4c", 0.1247, 0.25, 0.5841], ["C", "4c", 0.37, 0.25, 0.4191], ["C", "4c", 0.3753, 0.25, 0.7502], ["C", "4c", 0.3791, 0.25, 0.081]], "relaxed_in": "r²SCAN", "starting_structure": "a calculated one from the Alexandria database"}, "ground_state": {"method": "r²SCAN", "program": "our DFT code", "energy_above_hull_meV_per_atom": 9, "magnetic_order": "none"}, "notes_on_the_results": {"notes": ["Part of Hf 5d lies far down, among the s bands, which pull its lower mark down to −11.4 eV, and can pull its centre too, which comes out at −4.67 eV, so neither is given as a value.", "Part of Ta 5d lies far down, among the s bands, which pull its lower mark down to −10.2 eV, and can pull its centre too, which comes out at −4.54 eV, so neither is given as a value.", "Within 1.5 eV of the Fermi level the density of states, per eV and atom and averaged over about 0.1 eV, is highest (0.36) at the upper end of that range. Within 1.5 eV of the Fermi level it is lowest (0.12) at −1.00 eV."]}, "run_times": {"this_property": ["Our DFT code, r²SCAN single point with density of states (24 atoms, 192 k-points, 980-point k-mesh for the density of states): 97 s on 16 vCPUs (AMD EPYC)."]}}